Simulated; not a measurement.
{"formula": "Au3Sb2", "space_group": "Ibam", "property": "relaxed structure and formation energy", "method": {"name": "r²SCAN", "program": "dft", "known_error": "On compounds other than oxides and halides in our tests, it missed measured formation enthalpies by 0.06 eV per atom and volumes by 1.6% on average. Its competing phases and elements may have used any of our builds. Put on one zero, their energies agreed within 0.13 meV per atom in nine of ten, but about one magnetic run in fifty ended in another state."}, "notes": ["A learned potential took the relaxation's first steps, and DFT finished it. No distortion of lower symmetry was looked for, except any that an order of spins or orbitals brings, so the crystal may be unstable against one.", "The values with spin–orbit coupling rest on a further run, with no atom moved. All the others leave it out.", "The hull is built from a list of measured and predicted phases of these elements, in the same method. Most of those were relaxed by a learned potential and then loosely by DFT, which in a few left the potential's cell as it was.", "In our tests the cohesive energies of 22 transition metals missed by 0.4 eV per atom on average, and a compound carries its elements' errors in proportion.", "The states at the Fermi level are averaged over about 0.1 eV.", "A label such as Au1 counts that element's sites, in the structure's order.", "The formation energy is relative to fcc Au and rhombohedral Sb.", "Our list of phases has no other structure of this formula, so none was compared."], "values": {"formation_energy_eV_per_atom": 0.02, "energy_above_hull_meV_per_atom": 55, "cohesive_energy_eV_per_atom": 3.05, "band_gap_eV": 0.0, "states_at_fermi_level_per_eV_per_atom": 0.41, "unenhanced_sommerfeld_coefficient_mJ_per_K2_per_mol_of_atoms": 0.97, "density_g_per_cm3": 12.29, "volume_Å3_per_atom": 22.55, "magnetic_order": "none", "formation_energy_with_spin_orbit_eV_per_atom": 0.022, "band_gap_with_spin_orbit_eV": 0.0, "states_at_fermi_level_with_spin_orbit_per_eV_per_atom": 0.42, "dimensions_of_bonding": 3, "is_polar": false, "nearest_neighbours_Å": {"Au–Sb": 2.72, "Au–Au": 2.89}, "neighbours": {"Au1": "6 Au (4 at 2.89 and 2 at 2.95 Å) and 4 Sb at 2.90 Å", "Au2": "5 Sb at 2.72 to 3.00 Å and 2 Au at 2.89 Å", "Sb": "7 Au at 2.72 to 3.00 Å"}, "shortest_distances_of_other_pairs_Å": {"Sb–Sb": 3.91}, "lowest_mixture_of_other_formulas": [{"formula": "AuSb2", "space_group": "Pa-3", "share_of_atoms": 0.6, "formation_energy_eV_per_atom": -0.059, "structure_is_from": "the Materials Project"}, {"formula": "Au", "share_of_atoms": 0.4}], "energy_above_that_mixture_meV_per_atom": 55}, "structure": {"cell": {"a": 6.682, "b": 11.425, "c": 5.907}, "sites": [["Au", "4a", 0, 0, 0.25], ["Au", "8j", 0.1935, 0.3778, 0], ["Sb", "8j", 0.2131, 0.64, 0]], "relaxed_in": "r²SCAN", "before_relaxation": {"source": "a calculated one from the Alexandria database", "space_group": "Ibam", "cell": {"a": 6.781, "b": 11.587, "c": 5.907}, "sites": [["Au", "4a", 0, 0, 0.25], ["Au", "8j", 0.1891, 0.3783, 0], ["Sb", "8j", 0.2151, 0.6413, 0]]}}, "notes_on_the_results": {"notes": ["The relaxed crystal is itself among the listed phases, one from Alexandria.", "No lower state came from starting with parallel spins."]}, "run_times": {"relaxation_and_ground_state": ["The learned potential PET-MAD, first guess at the structure, which DFT may not use (10 atoms): 18 s on 4 vCPUs (AMD EPYC).", "r²SCAN single point, 5 runs (10 atoms): from 8 s (147 k-points, light settings) to 38 s (432 k-points) on 4 vCPUs, summing to 1.9 min.", "r²SCAN relaxation, 2 runs (10 atoms): 9 s (432 k-points, 4 steps) and 13 s (200 k-points, 5 steps) on 16 vCPUs.", "r²SCAN single point with band energies (10 atoms, 240 k-points, bands at 181 k-points): 20 s on 16 vCPUs (AMD EPYC).", "r²SCAN single point with density of states (10 atoms, 75 k-points, 600-point k-mesh for the density of states): 7 s on 16 vCPUs (AMD EPYC).", "r²SCAN+SOC single point with density of states (10 atoms, 75 k-points, 600-point k-mesh for the density of states): 18 s on 16 vCPUs (AMD EPYC).", "Together these used 26 vCPU-minutes."]}}